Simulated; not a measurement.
{"formula": "Sc6MgZn5", "space_group": "Immm", "property": "orbital make-up of the electronic states", "method": {"name": "r²SCAN, with Löwdin's projections of the states", "program": "our DFT code", "known_error": "In our tests on 61 crystals, our DFT code and VASP agreed within 0.05 eV on a centre and 1 point on a share nine times in ten, but another choice of orbitals often changes a share by 10 to 60% of itself, and typically moves a centre by 0.1 eV, or by 0.3 for an early metal's d and 0.7 for a metal's p."}, "notes": ["Our DFT code projects the states on free atoms' orbitals, made orthogonal by Löwdin's method, and our own script averages over energy, so counts and shares are approximate.", "A shell's centre is the mean energy of the middle 80% of its filled states, over all its element's atoms, and its marks are the means around their 10% and 90% points. Its count includes its share of the bonds, so a formally empty shell has one too.", "In our tests against measurement (in arXiv:1505.05245 and arXiv:2007.11150), r²SCAN put the d states of Zn and Cd 1.6 to 3.2 eV too high.", "Energies are from the Fermi level, and states are counted down to −17 eV. A shell may have gaps between its marks, so its centre is a mean and needn't be a level. Weight in a distant band can pull a mark far out, and the centre too.", "Densities of states are of both spins, and are converged to about 5%, except beside narrow peaks and in dips. Those at the Fermi level are averaged over about 0.1 eV, so beside a steep edge they take in its tail.", "The rest of the states lies in shells that aren't named, such as most elements' outer s, or in no orbital, as between the atoms. Most metals' empty p shells aren't projected on, so their neighbours' counts and shares take in part of that weight.", "The d shell of Sc is wide enough to take in part of the neighbours' states, so its weight in the filled states and at the Fermi level can be too high."], "values": {"filled_shells": {"Sc 3d": {"electrons_per_atom": 2.1, "centre_eV": -1.44, "lower_mark_eV": -4.3, "upper_mark_eV": -0.2}, "Zn 3d": {"electrons_per_atom": 9.9, "centre_eV": -7.16, "lower_mark_eV": -7.3, "upper_mark_eV": -7.0}}, "states_at_the_fermi_level_per_eV_per_atom": 0.77, "mean_states_per_eV_per_atom_in_ranges_from_the_fermi_level": {"−1.5 to 0 eV": 0.71, "−0.3 to 0 eV": 0.72, "0 to 0.3 eV": 0.89, "0 to 1.5 eV": 0.86}, "shares_at_the_fermi_level_percent": {"Sc 3d": 79, "Zn 3d": 1, "the rest": 20}, "states_at_the_fermi_level_per_eV_per_atom_of_its_element": {"Sc 3d": 1.22, "Zn 3d": 0.02}}, "structure": {"cell": {"a": 4.761, "b": 6.742, "c": 14.308}, "sites": [["Sc", "4g", 0, 0.263, 0], ["Sc", "8l", 0, 0.244, 0.3283], ["Mg", "2b", 0, 0.5, 0.5], ["Zn", "2c", 0.5, 0.5, 0], ["Zn", "4i", 0, 0, 0.1566], ["Zn", "4j", 0.5, 0, 0.3343]], "relaxed_in": "r²SCAN", "starting_structure": "a calculated one from the Alexandria database"}, "ground_state": {"method": "r²SCAN", "program": "our DFT code", "energy_above_hull_meV_per_atom": 12, "magnetic_order": "none"}, "notes_on_the_results": {"notes": ["Within 1.5 eV of the Fermi level the density of states, per eV and atom and averaged over about 0.1 eV, is highest (1.29) at +1.35 eV. Within 1.5 eV of the Fermi level it is lowest (0.34) at +0.75 eV."]}, "run_times": {"this_property": ["Our DFT code, r²SCAN single point with density of states (12 atoms, 8×8×8 k-mesh, 15×15×15 k-mesh for the density of states): 48 s on 16 vCPUs (AMD EPYC)."]}}